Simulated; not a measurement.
{"formula": "CuAl3As2Se2", "space_group": "P-4m2", "property": "dielectric response", "method": {"name": "r²SCAN perturbation theory, at 0 K", "program": "dft", "known_error": "In our tests against measurements, in r²SCAN, electronic permittivities over 5, in transition metals' compounds, were typically 16% too high (12 crystals), and static ones under 20 in those compounds were 13% off (10, mostly measured at room temperature)."}, "notes": ["In our tests on crystals that have gaps under 1.5 eV and no Pb or Bi, the electronic permittivity was up to 40% off.", "Our six compounds of Cu had electronic permittivities 15 to 38% too high.", "The indices and the reflectance, at normal incidence, hold well below the gap and above the vibrations, and the polarisability is by Clausius and Mossotti's relation. A single permittivity is a mean over directions, and the single index and the reflectance follow from the mean electronic permittivity. The principal indices are listed lowest first, and the birefringence is their spread.", "Tensors have x along a and y in the plane of a and b, and a Born tensor is that of the atom at its site's listed position, with a row for each direction of the field. An element's sites are numbered in the structure's order.", "The listed frequencies are harmonic, at Γ and transverse, with each degenerate set given once. Stability away from Γ wasn't calculated.", "The static permittivity is for a cell that keeps its shape, so it leaves out any part from a piezoelectric strain.", "The remaining notes are on the crystal's structure and ground state.", "r²SCAN puts Cu's and Ag's filled d levels too high, so such a compound's gap is typically 0.6 to 1.1 eV too narrow, and can close."], "caution": "Some of these results are doubtful; see the notes after them.", "structure": {"cell": {"a": 3.973, "c": 11.272}, "sites": [["Cu", "1a", 0, 0, 0], ["Al", "1d", 0, 0, 0.5], ["Al", "2f", 0.5, 0.5, 0.247], ["As", "2g", 0, 0.5, 0.3728], ["Se", "2g", 0, 0.5, 0.8779]], "relaxed_in": "r²SCAN", "starting_structure": "a calculated one, made by putting other elements into a structure from the Materials Project or the Crystallography Open Database and relaxing it with the learned potential PET-OMat"}, "values": {"static_permittivity": 9.62, "electronic_permittivity": 7.6, "ionic_permittivity": 2.01, "refractive_index": 2.76, "principal_refractive_indices": [2.745, 2.745, 2.78], "birefringence": 0.035, "reflectance_below_the_gap": 0.219, "electronic_polarisability_Å3_per_formula_unit": 29.2, "static_permittivity_tensor": [[9.71, 0, 0], [0, 9.71, 0], [0, 0, 9.42]], "electronic_permittivity_tensor": [[7.54, 0, 0], [0, 7.54, 0], [0, 0, 7.73]], "born_charges_e": [{"site": "Cu", "mean": 0.85, "tensor": [[0.83, 0, 0], [0, 0.83, 0], [0, 0, 0.89]]}, {"site": "Al1", "mean": 2.06, "tensor": [[2.09, 0, 0], [0, 2.09, 0], [0, 0, 2.01]]}, {"site": "Al2", "mean": 2.38, "tensor": [[2.38, 0, 0], [0, 2.52, 0], [0, 0, 2.24]]}, {"site": "As", "mean": -2.06, "tensor": [[-2.19, 0, 0], [0, -2.0, 0], [0, 0, -2.0]]}, {"site": "Se", "mean": -1.77, "tensor": [[-2.35, 0, 0], [0, -1.27, 0], [0, 0, -1.69]]}], "infrared_active_frequencies_cm-1": [61, 83, 102, 122, 178, 184, 311, 338, 354, 373, 402], "permittivity_that_each_adds": [0.02, 0.02, 0.0, 0.03, 0.09, 0.14, 0.42, 0.0, 0.86, 0.45, 0.0], "other_optical_frequencies_cm-1": [135, 212, 404], "highest_polar_longitudinal_frequency_cm-1": 405}, "ground_state": {"method": "r²SCAN", "program": "dft", "energy_above_hull_meV_per_atom": 10, "magnetic_order": "none"}, "notes_on_the_results": {"notes": ["The k-mesh may be coarse for the vibrations. It wasn't refined further, since a small error in their forces would change the static permittivity by under 4%.", "The least direct gap is only 1.39 eV in r²SCAN, whose gaps are usually too narrow, so the electronic permittivity and the figures that follow from it may be too large. In our tests r²SCAN's ε∞ was 7% above measurement in GaAs, but 29% in Cu₂O, whose band edge has d states.", "Of the 2.01 that the ions add to the mean permittivity, 0.86 comes from the vibration at 354 cm⁻¹ (kinetic energy 73% Al and 27% As), 0.45 from that at 373 cm⁻¹ (78% Al and 19% As) and 0.42 from that at 311 cm⁻¹ (74% Al and 26% Se). The lowest vibration that adds 0.1 or more is at 184 cm⁻¹ (57% Se and 41% Cu), and adds 0.14. The polar vibrations' mean frequency, weighted by what each adds and taken over inverse squares, is 303 cm⁻¹. That leaves out those under 178 cm⁻¹, which together add only 0.07.", "The lowest optical vibration's kinetic energy is 43% Cu, 33% Se and 15% As, and the highest one's 84% Al."]}, "run_times": {"this_property": ["r²SCAN DFPT Γ-point phonons, permittivity and Born charges with their ground state (8 atoms, 128 k-points, 128-point k-mesh for the field's response in a reduced basis): 6.2 min on 4 vCPUs (AMD EPYC 9R45)."]}}